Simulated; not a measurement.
{"formula": "K2Fe(SO4)2·2H2O", "space_group": "P-1", "property": "magnetic ground state among collinear orders", "method": {"name": "r²SCAN+U (U = 2.5 eV on Fe)", "program": "dft", "known_error": "On oxides and halides with a U in our tests, it told rightly whether a magnet has a net moment or is an antiferromagnet in 158 of 184, missed measured ordered moments by 0.3 μB on average, and gave an order to 10 of 11 that really have none. Its competing phases and elements may have used one too. Put on one zero, their energies agreed within 0.13 meV per atom in nine of ten, but about one magnetic run in fifty ended in another state."}, "notes": ["The moments are spins alone, and a site's is that within a sphere whose radius is about 0.4 of its atom's shortest bond.", "In our tests on oxides, the gap in r²SCAN with a U missed measured ones by 0.5 eV on average, and was about as often too wide as too narrow."], "caution": "Some of these results are doubtful; see the notes after them.", "values": {"magnetic_order": "antiferromagnetic", "kind_of_order_is_decided_in_this_method": true, "net_moment_μB_per_formula_unit": 0.0, "site_moments_μB": {"Fe": [3.5, -3.5]}, "list_of_orders": [{"order": "spins opposed in all of the Fe–Fe pairs at 5.37 Å, all at 5.47 Å, none at 6.49 Å and all at 7.30 Å", "energy_meV_per_magnetic_atom": -2.6}, {"order": "spins opposed in all of the Fe–Fe pairs at 5.37 Å, all at 5.47 Å, all at 6.49 Å and all at 7.30 Å", "energy_meV_per_magnetic_atom": -2.6}, {"order": "the ground state's order (spins opposed in all of the Fe–Fe pairs at 5.37 Å, all at 5.47 Å, none at 6.49 Å and none at 7.30 Å)", "energy_meV_per_magnetic_atom": -2.5}, {"order": "spins opposed in all of the Fe–Fe pairs at 5.37 Å, all at 5.47 Å, all at 6.49 Å and none at 7.30 Å", "energy_meV_per_magnetic_atom": -2.5}, {"order": "parallel spins", "energy_meV_per_magnetic_atom": 0}]}, "structure": {"cell": {"a": 6.493, "b": 7.298, "c": 10.683, "alpha": 72.74, "beta": 73.56, "gamma": 69.41}, "sites": [["K", "2i", 0.2091, 0.2484, 0.1004], ["K", "2i", 0.2643, 0.7386, 0.4237], ["Fe", "2i", 0.2489, 0.0246, 0.7512], ["H", "2i", 0.1561, 0.4245, 0.712], ["H", "2i", 0.2748, 0.6498, 0.857], ["H", "2i", 0.352, 0.3288, 0.7945], ["H", "2i", 0.3656, 0.6774, 0.7023], ["S", "2i", 0.2523, 0.7763, 0.075], ["S", "2i", 0.2706, 0.2265, 0.4165], ["O", "2i", 0.0727, 0.3669, 0.3645], ["O", "2i", 0.0997, 0.8799, 0.184], ["O", "2i", 0.143, 0.6561, 0.0424], ["O", "2i", 0.1967, 0.0991, 0.5475], ["O", "2i", 0.2352, 0.7256, 0.7711], ["O", "2i", 0.2864, 0.31, 0.7292], ["O", "2i", 0.3066, 0.9336, 0.9555], ["O", "2i", 0.4017, 0.0904, 0.3211], ["O", "2i", 0.4158, 0.3338, 0.4295], ["O", "2i", 0.4618, 0.6495, 0.1215]], "relaxed_in": "r²SCAN+U (U = 2.5 eV on Fe)", "starting_structure": "a calculated one from the Materials Project"}, "ground_state": {"method": "r²SCAN+U", "program": "dft", "energy_above_hull_meV_per_atom": 0}, "notes_on_the_results": {"notes": ["By their coarse meshes of k-points, the list's energies can be several meV off.", "Spins are opposed in all of the Fe–Fe pairs at 5.37 Å and in all at 5.47 Å. The spins form alternating (001) layers, 5.0 Å apart.", "This is the lowest state found from 17 collinear starts. The list's distances and energies, per Fe, are from rougher runs with fewer k-points, on the structure relaxed from parallel spins. With the full k-points, and relaxed only where that promised a gain, this state lies 2.5 meV per Fe below parallel spins. Relaxing this order promised next to no gain, so its structure is the one to which the parallel start relaxed. The order that is lowest in the list has no final run to set against this one, so the pattern of the opposed spins is in doubt. The list leaves out further states, from −1.5 up.", "The electrons with a U may settle in several states, and this is the lowest that a search found in this cell."]}}